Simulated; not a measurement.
{"formula": "Bi4Te3", "space_group": "R-3m", "property": "Seebeck coefficient against doping and temperature", "of": {"carriers": "holes"}, "method": {"name": "Boltzmann equation at a constant relaxation time, on HSE06's bands with spin–orbit coupling, as our own script fitted them to its levels and r²SCAN's", "program": "The DFT code and BoltzTraP2 26.3.1", "known_error": "In our tests on five undoped semimetals at 300 K, it had the wrong sign in two, and missed the measured coefficients by 8 to 79 μV/K, while it gave another, Fe₂VAl, a false gap of about 1 eV. In our tests on 16 doped crystals with gaps under 1 eV in r²SCAN, it missed 66 measured coefficients by 20 μV/K in the median, and nine in ten by under 70."}, "notes": ["BoltzTraP2 interpolated the bands from 635 k-points that symmetry leaves distinct, and misses further points near the edges by about 3 meV.", "Each mass is that of one parabolic band with as many holes and the same conductivity or Seebeck coefficient. Those are of the holes alone, and count the undoped crystal's own among them.", "The values without an axis are for grains of all orientations side by side.", "While one sign of carrier conducts, the coefficient depends on how the relaxation time changes with energy, and not on its length. The second set of values has scattering in proportion to the density of states, which in doped crystals missed measurements by more, nearly always falling short, and sometimes had the wrong sign. Among undoped semimetals it had the measured sign in CoSi, NbP, NbAs and TaAs, but on r²SCAN's bands not in Fe₂VAl.", "Doping only moves the Fermi level in the static crystal's bands, which is crude at 10²¹ per cm³. Phonon drag and polarons are left out, and whether the crystal can be so doped or so heated isn't calculated."], "caution": "Some of these results are doubtful; see the notes after them.", "structure": {"cell": {"a": 4.449, "c": 42.438}, "sites": [["Bi", "6c", 0, 0, 0.1472], ["Bi", "6c", 0, 0, 0.2863], ["Te", "3a", 0, 0, 0], ["Te", "6c", 0, 0, 0.4205]], "relaxed_in": "r²SCAN+rVV10", "starting_structure": "a measured one from the Crystallography Open Database"}, "values": {"seebeck_coefficient_microvolt_per_K": null}, "ground_state": {"method": "r²SCAN+rVV10", "program": "dft", "energy_above_hull_meV_per_atom": 0, "magnetic_order": "none"}, "notes_on_the_results": {"notes": ["The fit to HSE06's levels misses by more than our check allows. So the figures are only a guide, and aren't counted as this crystal's values.", "The bands are r²SCAN's, corrected by a fit to HSE06's own levels at 64 k-points. Near the edges the fit misses a point that is left out of it by about 32 meV, on average.", "The bands have an overlap of 0.17 eV, against an overlap of 0.08 eV in r²SCAN with spin–orbit coupling. A narrow gap or an overlap can change much with the method, and these results with it. HSE06 was made self-consistent on a thin k-mesh, which can widen a narrow gap by about 0.05 eV.", "Within 0.3 eV of their top, the valence bands have maxima at the zone-boundary point k = (0, 0, 1.5) (one valley) and at a point near k = (0, 0.23, 1.43) (6 valleys, 0.25 eV lower). Here k is in the reciprocal axes of the conventional cell. Near the conduction band's bottom the fit misses one of HSE06's own levels by 26 meV. Valleys with a barrier of under 15 meV between them count as one.", "If the real crystal has a gap, even HSE06 may leave it too narrow or closed, since the structure was relaxed without one, which can move the bonds that set it.", "The undoped crystal's own electrons and holes change the coefficient by 10 μV/K or more up to 10¹⁹ per cm³ at 300 K, up to 10²⁰ at 600 K and up to 10²⁰ at 900 K, and the second set's often at heavier doping and lower temperature too. Those values, of which some even have their sign reversed, hang on the overlap, and on giving electrons and holes the same relaxation time.", "The undoped values hang on the overlap, and the coefficient above all on the assumption that electrons and holes have the same relaxation time.", "The highest power factor is sought among the dopings of 10¹⁷ to 10²¹ per cm³ that give the coefficient the carriers' own sign, and leave the Fermi level within 0.5 eV of the overlap. At 300 and 900 K its coefficient is under 100 μV/K in size, so the carriers' own conduction of heat would leave a poor thermoelectric.", "The remaining notes are on the crystal's structure and ground state.", "The ground state's bands, in r²SCAN+rVV10, touch or overlap only slightly, and that functional can close a real gap."]}, "run_times": {"this_property": ["r²SCAN single point, 2 runs (7 atoms): 4 s (49 k-points) and 7 s (169 k-points) on 4 vCPUs (AMD EPYC).", "r²SCAN single point with band energies, 5 runs (7 atoms, 98 k-points): from 11 s (bands at 35 k-points) to 16 s (bands at 60 k-points) on 4 vCPUs (AMD EPYC), summing to 68 s.", "r²SCAN single point with band energies (7 atoms, 98 k-points, bands at 341 k-points): 17 s on 16 vCPUs (AMD EPYC).", "r²SCAN+SOC single point with band energies, 11 runs (7 atoms, 100 k-points): from 14 s (bands at 4 k-points) to 1.9 min (bands at 89 k-points) on 16 vCPUs, summing to 9.9 min.", "Gaussian-process model of a hybrid's correction to the bands, 5 runs: 2 s each on 4 vCPUs (AMD EPYC), summing to 10 s.", "HSE06+SOC single point with band energies, 4 runs (7 atoms, 16 k-points, light settings): from 6.0 min to 10 min (both of those: bands at 14 k-points) on 16 vCPUs, summing to 32 min.", "BoltzTraP2, band interpolation and Boltzmann transport (7 atoms, 8 bands, 635 irreducible k-points): 13 s on 4 vCPUs (AMD EPYC).", "BoltzTraP2, band interpolation and search for valleys (7 atoms, 8 bands, 635 irreducible k-points): 11 s on 4 vCPUs (AMD EPYC).", "Together these used 11 vCPU-hours."]}}